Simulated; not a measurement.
{"formula": "Ba2RuO5", "space_group": "P4/mmm", "property": "Bader charges", "method": {"name": "r²SCAN, with Bader's analysis of the density", "program": "our DFT code", "known_error": "In our tests on over 100 crystals, our DFT code's and VASP's mean charges of an element differed by 0.01 e in the median, and by about 0.3 e at most, in perchlorates, where our DFT code's match a calculation with all the electrons."}, "notes": ["A Bader charge is not an oxidation state: in a salt it's usually smaller, and in an alloy it also counts how the atoms share the space.", "Our own script averages the atoms' charges, and gives any maximum of the density on a bond between two like atoms of a non-metal or metalloid to those atoms.", "Electrons between the atoms, as in an electride, count as an atom's unless the density has a maximum there.", "The remaining notes are on the crystal's structure and ground state.", "Without a U, r²SCAN can turn an insulating oxide or halide with moments into a metal.", "r²SCAN can give a metal moments that are too large, or that the real one lacks, and can choose the wrong order."], "caution": "The crystal's structure or ground state is in some doubt; see the notes after the results.", "values": {"mean_charges_e": {"Ba": 1.63, "Ru": 2.23, "O": -1.1}, "mean_basin_volumes_Å3": {"Ba": 24.0, "Ru": 8.9, "O": 14.4}}, "structure": {"cell": {"a": 5.884, "c": 3.845}, "sites": [["Ba", "2e", 0, 0.5, 0.5], ["Ru", "1a", 0, 0, 0], ["O", "1b", 0, 0, 0.5], ["O", "4j", 0.2277, 0.2277, 0]], "relaxed_in": "r²SCAN", "starting_structure": "a calculated one from the Open Quantum Materials Database"}, "ground_state": {"method": "r²SCAN", "program": "our DFT code", "energy_above_hull_meV_per_atom": 72, "magnetic_order": "antiferromagnetic"}, "notes_on_the_results": {"notes": ["The basins leave out 3% of the cell, where the density is under 0.001 electrons per bohr³.", "The remaining notes are on the crystal's structure and ground state.", "The ground state leaves out spin–orbit coupling, which is strong on Ru, and can change or remove the moments, and with them the order and any gap."]}, "run_times": {"this_property": ["Our DFT code, r²SCAN single point with Bader charges (16 atoms, 7×7×7 k-mesh, spin-polarised): 21 s on 16 vCPUs (AMD EPYC)."]}}